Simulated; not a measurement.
{"formula": "TaAlB", "space_group": "Cmcm", "property": "relaxed structure and formation energy", "method": {"name": "r²SCAN", "program": "dft", "known_error": "On alloys and other crystals with few anions or none in our tests, it missed measured formation enthalpies by 0.05 eV per atom and volumes by 1.5% on average. Its competing phases and elements may have used any of our builds. Put on one zero, their energies agreed within 0.13 meV per atom in nine of ten, but about one magnetic run in fifty ended in another state."}, "notes": ["A learned potential took the relaxation's first steps, and DFT finished it. No distortion of lower symmetry was looked for, except any that an order of spins or orbitals brings, so the crystal may be unstable against one.", "The values with spin–orbit coupling rest on a further run, with no atom moved. All the others leave it out.", "The hull is built from a list of measured and predicted phases of these elements, in the same method. Most of those were relaxed by a learned potential and then loosely by DFT, which in a few left the potential's cell as it was.", "In our tests the cohesive energies of 22 transition metals missed by 0.4 eV per atom on average, and a compound carries its elements' errors in proportion.", "The states at the Fermi level are averaged over about 0.1 eV.", "The formation energy is relative to bcc Ta, fcc Al and α-rhombohedral B.", "Our list of phases has no other structure of this formula, so none was compared."], "structure": {"cell": {"a": 3.312, "b": 14.557, "c": 3.095}, "sites": [["Ta", "4c", 0, 0.0889, 0.25], ["Al", "4c", 0, 0.2989, 0.25], ["B", "4c", 0, 0.4688, 0.25]], "relaxed_in": "r²SCAN", "before_relaxation": {"source": "a calculated one from the Alexandria database", "space_group": "Cmcm", "cell": {"a": 3.349, "b": 14.581, "c": 3.11}, "sites": [["Ta", "4c", 0, 0.0888, 0.25], ["Al", "4c", 0, 0.2988, 0.25], ["B", "4c", 0, 0.4691, 0.25]]}}, "values": {"formation_energy_eV_per_atom": -0.551, "energy_above_hull_meV_per_atom": 58, "cohesive_energy_eV_per_atom": 6.46, "band_gap_eV": 0.0, "states_at_fermi_level_per_eV_per_atom": 0.32, "unenhanced_sommerfeld_coefficient_mJ_per_K2_per_mol_of_atoms": 0.76, "density_g_per_cm3": 9.73, "volume_Å3_per_atom": 12.44, "magnetic_order": "none", "formation_energy_with_spin_orbit_eV_per_atom": -0.551, "band_gap_with_spin_orbit_eV": 0.0, "states_at_fermi_level_with_spin_orbit_per_eV_per_atom": 0.33, "dimensions_of_bonding": 3, "is_polar": false, "nearest_neighbours_Å": {"B–B": 1.8, "Ta–B": 2.41, "Al–B": 2.47}, "neighbours": {"Ta": "6 B (2 at 2.41 and 4 at 2.42 Å), 5 Al (4 at 2.79 and 1 at 3.06 Å) and 6 Ta (2 at 3.02, 2 at 3.10 and 2 at 3.31 Å)", "Al": "1 B at 2.47 Å, 6 Al (4 at 2.68 and 2 at 3.10 Å) and 5 Ta (4 at 2.79 and 1 at 3.06 Å)", "B": "2 B at 1.80 Å (119° apart), 6 Ta (2 at 2.41 and 4 at 2.42 Å) and 1 Al at 2.47 Å"}, "lowest_mixture_of_other_formulas": [{"formula": "TaAl3", "space_group": "I4/mmm", "share_of_atoms": 0.444, "formation_energy_eV_per_atom": -0.369, "structure_is_from": "the Materials Project"}, {"formula": "Ta3B4", "space_group": "Immm", "share_of_atoms": 0.438, "formation_energy_eV_per_atom": -0.827, "structure_is_from": "the Materials Project"}, {"formula": "Ta5B12", "space_group": "R-3m", "share_of_atoms": 0.118, "formation_energy_eV_per_atom": -0.711, "structure_is_from": "our own calculations"}], "energy_above_that_mixture_meV_per_atom": 58}, "notes_on_the_results": {"notes": ["The relaxed crystal is itself among the listed phases, one from Alexandria.", "No lower state came from starting with parallel spins."]}, "run_times": {"relaxation_and_ground_state": ["The learned potential PET-MAD, first guess at the structure, which DFT may not use (6 atoms): 13 s on 4 vCPUs (AMD EPYC).", "r²SCAN single point, 4 runs (6 atoms): from 4 s (432 k-points, light settings) to 12 s (432 k-points, spin-polarised, light settings) on 4 vCPUs, summing to 29 s.", "r²SCAN single point (6 atoms, 432 k-points, spin-polarised, light settings): 3 s on one H100 GPU.", "r²SCAN relaxation, 2 runs (6 atoms): 10 s (1,200 k-points, 5 steps) and 15 s (512 k-points, 7 steps) on 4 vCPUs (Intel Xeon).", "r²SCAN single point with band energies (6 atoms, 576 k-points, bands at 460 k-points): 43 s on 4 vCPUs (AMD EPYC 7571).", "r²SCAN single point with density of states (6 atoms, 240 k-points, 1,920-point k-mesh for the density of states): 7 s on 4 vCPUs (Intel Xeon 6975P-C).", "r²SCAN+SOC single point with density of states (6 atoms, 240 k-points, 1,920-point k-mesh for the density of states): 6 s on 16 vCPUs (AMD EPYC).", "Together these used 9.4 vCPU-minutes and 3 s of an H100."]}}